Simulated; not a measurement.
{"fragment": "H", "formula": "H", "covered_by": "CH3*, 10 in the cell, or 7.4 a nm²", "face": "Ru(10-15)", "about": "Part of a network of reactions for the thermal atomic layer deposition of Ru on itself. The slab was cut from the crystal at rev-vdW-DF2's lattice (a = 2.711, c = 4.276 Å), and is 7.2 Å thick, with its lowest 50% of atoms held. It has narrow (0001) terraces, between steps of both close-packed sorts. In rev-vdW-DF2's tests of this slab with Cl, CO and an adatom, a finer k-mesh than the energies' moved an energy of adsorption by up to 0.01 eV (0.6%), a wider cell (where the site was the same) by 0.01 eV (0.6%), and more held layers by 0.13 eV (7.0%), where the percentages are of those energies' mean size.", "method": "Plane-wave PAW DFT in our DFT code. rev-vdW-DF2 made the structures and vibrations, from starts that learned potentials proposed, and r²SCAN+rVV10, optB88-vdW and RPBE are single points on those structures. optB88-vdW is close kin to rev-vdW-DF2, so their agreement shows little. RPBE has no dispersion, so it binds large fragments too weakly, to the slab and to each other. A star marks what is adsorbed. Energies are electronic, with no zero-point energy unless they say so. PET-MAD ran with D3 dispersion. The slab is Ru80, with its lowest 40 atoms held, in a cell of 1.35 nm² by 22.5 Å, with a dipole correction. Its k-mesh is 2×2 shifted for structures and 3×3 for energies, which are extrapolated from a Gaussian smearing of 0.2 eV. Each energy had a search for lower electronic states. rev-vdW-DF2's also tested for a magnet, and the other methods have spin only where it found one. In a bond or a structure the slab's atoms are marked (s) and the layer's (l), and z is from the slab's highest atom under the layer alone. Atoms count as bonded within 1.22 times the sum of their covalent radii plus 0.1 Å, and hollows of different stacking aren't told apart. Wavenumbers are with the slab held still, so by the reduced mass the stretch of a bond to one of its atoms is too low, by up to about half where that atom is much the lighter. The layer is held still too, so the stretch of a heavy atom's bond to one of its light atoms can be several times too low. The layer's copies are spectators, and whatever the equation names is added to them. Every structure has that same count, which stay whole on the slab but are arranged anew, and its energy is taken against the layer alone, as its own search arranged it, which needn't be the lowest way. What is added can squeeze the spectators into the rest of a small cell, which can cost more than on a wide face at this coverage. Only a metal atom that is added, bare or in a complex, may bond to spectators, and not if one of its ligands is their like. Any other bond to one counts as another species, and so as another step. Whether such a layer would form, or last at a process's temperature, isn't tested here.", "the_layer_alone_in_rev-vdW-DF2": {"copies_by_their_bonds": {"C to 2 Ru": 5, "C to 1 Ru": 2, "C to 3 Ru": 2, "C to 2 Ru; H to 1 Ru": 1}}, "known_errors": ["Against 9 binding energies of H, O and small molecules on Ru, Rh and Ir, derived from measurements, the mean absolute error was 0.33 eV (29% of the mean size) in rev-vdW-DF2, 0.49 (43%) in r²SCAN+rVV10, 0.33 (29%) in optB88-vdW and 0.29 (25%) in RPBE. In rev-vdW-DF2, all of them were too strong. RPBE's error is mostly that of NH₃ and two alkanes, which it binds too weakly or not at all. In rev-vdW-DF2, 7 differences between them of over 0.2 eV (0.61 on average) were 25% off, and 100% had the right sign. So rev-vdW-DF2 missed our pass mark (0.2 eV and 25%, with differences under 50% off and 85% right in sign). Trends between faces are barely tested. No measured case had a halogen, a precursor or a large ligand, or was on Mo or a compound.", "That check is of clean faces. Among spectators only two values were checked, water's binding among O on Ru and CO's barrier to burning among O on Rh (with 0.44 of a layer, against the measured 0.5), and the mean absolute error was 0.18 eV (20% of the mean size) in rev-vdW-DF2, 0.33 (37%) in r²SCAN+rVV10, 0.18 (21%) in optB88-vdW and 0.27 (30%) in RPBE. These are too few for a pass.", "A lower arrangement may exist. A fragment that is no step's reactant has seldom had such a start.", "Of 161 random states and tops on covered faces, a search twice as long from another seed found one lower by over 0.1 eV for 29 (18%), by 1.12 eV at most, and only a higher one for 25. It found one for 1 of the 2 that had none.", "In 14 random cases with no spin in the narrower cells, VASP's r²SCAN+rVV10 gave the saddles' heights over their two ends within 0.008 eV of this program's on average (1.0% of their mean size), and 0.04 eV at worst."], "search": "The learned potential PET-MAD relaxed 64 starts, and then 48 changes to the lowest. Some were set aside, as a spectator broke up (5 starts); it bonded to a spectator (1 start); a spectator rose out of contact with the slab (1 start). Another learned potential relaxed the lowest again. DFT relaxed 5 of the proposed structures.", "reaction": "0.5 H2(g) → H*", "its_energy_eV": {"covered": {"rev-vdW-DF2": -0.42, "r²SCAN+rVV10": -0.52, "optB88-vdW": -0.36, "RPBE": -0.25, "range": "0.27 eV, 70% of their mean size (0.16 eV without RPBE)", "signs": "agree"}, "clean": {"rev-vdW-DF2": -0.64, "r²SCAN+rVV10": -0.76, "optB88-vdW": -0.61, "RPBE": -0.53}}, "rise_from_the_clean_face_eV": {"rev-vdW-DF2": 0.22, "r²SCAN+rVV10": 0.24, "optB88-vdW": 0.25, "RPBE": 0.28, "range": "0.06 eV, 24% of their mean size (0.03 eV without RPBE)", "signs": "agree"}, "in_rev-vdW-DF2": {"bonded": "H to 3 Ru", "bonded_on_the_clean_face": "H to 2 Ru", "bonds_to_the_slab_Å": {"H1–Ru(s)": [1.86, 1.86, 1.89]}, "bader_charge_e": -0.23, "work_function_eV": {"the_layer_alone": 4.05, "with_it": 4.05}, "wavenumbers_cm-1": "845 881 1153", "to_the_nearest_spectators_Å": ["H1–H(l) 2.38", "H1–C(l) 2.68", "H1–H(l) 2.71"], "structure_Å": "H1 0.00 0.00 -0.47; Ru(s) 0.62 -1.33 -1.61; Ru(s) 0.29 1.42 -1.63; Ru(s) -1.84 -0.23 -0.80; H(l) -1.47 -0.26 1.38; C(l) 1.88 0.11 1.44; H(l) -0.55 1.92 1.35"}, "run_times": ["a search for a fragment's layers with the learned potential PET-MAD (176 atoms): 7,684 s on 16 vCPUs (AMD EPYC).", "anneals by molecular dynamics, and relaxations with a learned potential, and not DFT (120 atoms): 113 s on one shared H100.", "relaxations with a learned potential, and not DFT, 2 runs (120 to 121 atoms): 3 s each on one shared H100.", "rev-vdW-DF2 relaxation of a slab in our DFT code, 9 runs (120 to 121 atoms): 121 to 633 s each on 16 vCPUs (AMD EPYC, Intel Xeon).", "rev-vdW-DF2 single point on a slab in our DFT code, with a search for lower electronic states, 5 runs (120 to 121 atoms): 38 to 1,759 s each on 16 vCPUs (AMD EPYC, Intel Xeon).", "a search for a fragment's poses with the learned potential PET-MAD (81 atoms): 66 s on 16 vCPUs (AMD EPYC).", "a search for a fragment's poses among spectators with the learned potential PET-MAD (121 atoms): 472 s on 16 vCPUs (AMD EPYC).", "r²SCAN+rVV10 single point on a slab in our DFT code, with a search for lower electronic states, 2 runs (120 to 121 atoms): 232 to 448 s each on 16 vCPUs (AMD EPYC, Intel Xeon).", "optB88-vdW single point on a slab in our DFT code, with a search for lower electronic states, 2 runs (120 to 121 atoms): 72 to 78 s each on 16 vCPUs (AMD EPYC).", "RPBE single point on a slab in our DFT code, with a search for lower electronic states, 2 runs (120 to 121 atoms): 95 to 117 s each on 16 vCPUs (Intel Xeon).", "rev-vdW-DF2 force constants of an adsorbate by finite differences in our DFT code (121 atoms): 494 s on 16 vCPUs (Intel Xeon)."]}